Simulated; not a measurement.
{"film": "amorphous WO₃", "guest": "Mo", "charge": "+6", "method": "Plane-wave PAW DFT in our DFT code, at Γ, in fixed periodic cells with one added atom of the guest. Many starts were proposed by a learned potential, and r²SCAN found every structure here, with a cutoff of 330 eV, coarse grids and a held total spin. Energies are single points at those structures, with a free spin and the program's search for lower electronic states, in r²SCAN, r²SCAN+rVV10 and PBEsol at 570 eV, and in HSE06 and DD-PBE0 at 510 eV. (The cutoffs are smooth, and the program's warnings quote their upper ends, 10% higher.) Another method may prefer another site, spin or path than r²SCAN's. DD-PBE0 is PBE0 with 1/ε∞ of exact exchange, here 0.29. A full shell with a wide gap was tested for a magnetic state only in r²SCAN. There is no spin–orbit coupling, and no thermal or zero-point term. A cell's highest filled and lowest empty Kohn–Sham levels are given where they lie at the guest, shifted for its images, which can put them outside the gap.", "cells": "The film is modelled by 6 periodic cells, with no surface, which were chosen from 7 for a low energy and a wide gap. First the learned potential PET-MAD-S 1.6 quenched them from the melt at a median rate of about 70 K/ps, with springs to keep hot anions from pairing. r²SCAN, in an earlier build of our DFT code, then aged each by keeping whichever of over 100 local disturbances lowered it, and r²SCAN+rVV10 relaxed it to zero stress. The cells that are wide enough to use are open ones, with large voids and many terminal O. This record uses 2 of them.", "check_against_measurements": "This film and charge haven't been checked. In the method's main check, which it missed, singly charged ions' barriers in SiO₂ and As₂Se₃ were about a quarter too low. Six looser comparisons were from 56% too low to 31% too high, and four disputed or doubtful measurements were missed by factors of 2 to 9.", "known_errors": "Cells' barriers scatter by a median 21% of their mean. A missed chain leaves a barrier too high, and a missed site too low. Searched twice as hard from another seed, 11 barriers under 2.8 eV moved by a mean of 7% (37% at worst). Higher ones are usually too high: 11 moved by a mean of 12% (39% at worst), mostly downwards. The RPA, at r²SCAN's structures, differed from 113 full shells' barriers by a mean of 4%, and VASP's r²SCAN from 14 barriers by 1%. In cells four times as large, 9 barriers at charge +1 moved by a mean of 1.4%, and 3 other saddles weren't found again. Real films have rarer and deeper traps, and other defects, than a few small cells do.", "film_alone": {"atoms_in_a_cell": {"O": 81, "W": 27}, "density_g_per_cm3": 5.0, "gap_at_Γ_eV": {"r²SCAN": 2.71, "r²SCAN+rVV10": 2.71, "PBEsol": 2.35, "HSE06": 3.7, "DD-PBE0": 4.81}}, "definitions": "A cell's barrier is the highest top on the lowest chain of hops found that takes the guest from its lowest site to a site at least 10 Å away, and counts from the lowest site. The search, in r²SCAN, pulled the guest from the low sites in many directions, ran elastic bands between some of them, converged the saddles that mattered, and relaxed to both sides of each. The other methods were run only at the first site and r²SCAN's one or two highest tops, so they can miss their own highest. It's that atom's own barrier, with no field and no other defect. The charge is the whole cell's, and the barrier has no correction for its images. The film's strain energy is that of its atoms as they stand, with the guest taken away, over the untouched film. Its lasting change compares the last site with the first, each emptied and relaxed. Two of the film's atoms count as bonded up to 0.33 Å over their covalent radii's sum, unless both are Si, Ge, B or P and they share two or more N, O or C neighbours. A bond is listed as broken or made only if their distance also changes by over 0.5 Å, and a metal's contacts with metals, Si or Ge aren't listed.", "this_charge's_mean_energy_over_the_stablest_at_mid-gap_eV": {"r²SCAN": 0.0, "HSE06": 0.0}, "methods_spread_percent_of_r²SCAN's": 5, "methods_agree_on_the_cells'_order": false, "by_cell": {"cell 1": {"search": "286 pulls and 13 bands met 225 sites and 9 converged saddles, in 18,123 force calls, of which the last 3,874 gained little or nothing.", "r²SCAN": {"lowest_site": {"film's_bonds_changed": {"broken": {"W–O": 16}, "made": {"W–O": 13}}, "neighbours_Å": "O 1.75, O 1.77, O 1.78, O 1.81", "guest's_Bader_charge_e": 2.82, "cell's_moment_μB": 0, "film's_strain_energy_eV": 11.85, "atoms_within_3.6_Å_of_the_guest_xyz": "O 1.30 0.29 1.14; O -1.03 1.44 0.03; O -1.01 -1.26 0.75; O 0.72 -0.52 -1.57; O -2.26 0.57 2.10; O -2.13 0.08 -2.48; O 2.17 -2.42 -0.48; W -2.47 -1.31 2.17; W 2.34 -1.58 -2.19"}, "highest_top": {"distance_from_the_lowest_site_Å": 7.4, "film's_bonds_changed_since_then": {"broken": {"W–O": 4}, "made": {"W–O": 3}}, "neighbours_Å": "O 1.67, O 1.69, O 1.97, O 2.10, O 2.34", "guest's_Bader_charge_e": 2.75, "cell's_moment_μB": 0, "lowest_empty_level": {"over_the_film's_valence_edge_eV": 1.66, "share_on_the_guest": 0.32}, "film's_strain_energy_eV": 13.82, "atoms_within_3.6_Å_of_the_guest_xyz": "O 0.92 1.39 0.11; O -1.12 0.22 -1.24; O 0.12 -1.93 0.33; O -0.68 0.37 1.96; O 1.65 -0.32 -1.63; W -1.09 -3.24 0.78"}, "hops": [{"top_eV": 2.29, "top_is": "the highest point of a pull or a band, as no saddle converged", "neighbours_at_the_top_Å": "O 1.67, O 1.79, O 1.81, O 1.92, O 2.65", "next_site_eV": 1.17, "neighbours_there_Å": "O 1.66, O 1.73, O 1.99, O 2.00, O 2.08", "guest_moves_Å": 2.2, "film's_largest_move_Å": 3.2}, {"top_eV": 2.67, "top_is": "the highest point of a pull or a band, as no saddle converged", "neighbours_at_the_top_Å": "O 1.67, O 1.81, O 1.83, O 1.90, O 2.37", "next_site_eV": 1.18, "neighbours_there_Å": "O 1.66, O 1.73, O 1.98, O 2.01, O 2.07", "guest_moves_Å": 0.0, "film's_largest_move_Å": 0.7}, {"top_eV": 2.99, "top_is": "the highest point of a pull or a band, as no saddle converged", "neighbours_at_the_top_Å": "O 1.67, O 1.67, O 1.98, O 2.03, O 2.25", "next_site_eV": 1.14, "neighbours_there_Å": "O 1.68, O 1.71, O 1.94, O 2.03, O 2.12", "guest_moves_Å": 1.1, "film's_largest_move_Å": 2.7, "lesser_sites_passed": 1}, {"top_eV": 2.55, "neighbours_at_the_top_Å": "O 1.68, O 1.68, O 1.89, O 1.91", "next_site_eV": 1.81, "neighbours_there_Å": "O 1.66, O 1.73, O 1.85, O 1.93", "guest_moves_Å": 3.0, "film's_largest_move_Å": 3.7, "lesser_sites_passed": 4}, {"top_eV": 2.74, "neighbours_at_the_top_Å": "O 1.67, O 1.70, O 1.92, O 2.17, O 2.32", "next_site_eV": 1.17, "neighbours_there_Å": "O 1.67, O 1.73, O 1.83, O 1.94", "guest_moves_Å": 0.3, "film's_largest_move_Å": 2.6}, {"top_eV": 3.29, "top_is": "the highest point of a pull or a band, as no saddle converged", "neighbours_at_the_top_Å": "O 1.67, O 1.69, O 1.97, O 2.10, O 2.34", "next_site_eV": 2.66, "neighbours_there_Å": "O 1.66, O 1.67, O 1.93, O 1.96", "guest_moves_Å": 4.4, "film's_largest_move_Å": 5.0, "lesser_sites_passed": 3}], "film's_bonds_changed_at_the_end": {"broken": {"W–O": 4}, "made": {"W–O": 2}}, "lasting_change_in_the_film_eV": 5.16}}, "cell 2": {"search": "270 pulls and 11 bands met 210 sites and 20 converged saddles, in 18,069 force calls, of which the last 671 gained little or nothing.", "r²SCAN": {"lowest_site": {"film's_bonds_changed": {"broken": {"W–O": 12}, "made": {"W–O": 11}}, "neighbours_Å": "O 1.66, O 1.78, O 1.81, O 1.84", "guest's_Bader_charge_e": 2.78, "cell's_moment_μB": 0, "film's_strain_energy_eV": 12.61, "atoms_within_3.6_Å_of_the_guest_xyz": "O -1.37 -0.93 0.07; O 1.21 -0.58 1.16; O -0.36 1.68 0.57; O 0.76 -0.07 -1.68; O 1.85 1.84 2.05; O -0.24 -2.79 1.80; W 0.76 3.25 0.96; O 2.02 2.81 -0.37; W 2.54 0.21 2.46"}, "highest_top": {"distance_from_the_lowest_site_Å": 4.9, "film's_bonds_changed_since_then": {"broken": {"W–O": 3}, "made": {"W–O": 1}}, "neighbours_Å": "O 1.67, O 1.67, O 1.91, O 2.12", "guest's_Bader_charge_e": 2.65, "cell's_moment_μB": 0, "film's_strain_energy_eV": 16.44, "atoms_within_3.6_Å_of_the_guest_xyz": "O -1.46 0.37 -0.70; O -0.31 -1.25 1.06; O 0.54 1.47 1.09; O 1.52 1.01 -1.08; O 1.81 -2.18 -0.40; W 2.05 2.27 0.09"}, "hops": [{"top_eV": 2.54, "top_is": "the highest point of a pull or a band, as no saddle converged", "neighbours_at_the_top_Å": "O 1.67, O 1.73, O 1.89, O 1.96, O 2.74", "next_site_eV": 0.14, "neighbours_there_Å": "O 1.66, O 1.79, O 1.89, O 1.89, O 2.28", "guest_moves_Å": 0.6, "film's_largest_move_Å": 2.1, "lesser_sites_passed": 1}, {"top_eV": 2.16, "neighbours_at_the_top_Å": "O 1.65, O 1.84, O 1.86, O 1.87, O 2.44", "next_site_eV": 1.03, "neighbours_there_Å": "O 1.65, O 1.77, O 1.96, O 2.00, O 2.09", "guest_moves_Å": 2.9, "film's_largest_move_Å": 3.4, "lesser_sites_passed": 1}, {"top_eV": 3.14, "neighbours_at_the_top_Å": "O 1.67, O 1.67, O 1.91, O 2.12", "next_site_eV": 2.22, "neighbours_there_Å": "O 1.67, O 1.68, O 1.98, O 2.10, O 2.21", "guest_moves_Å": 4.2, "film's_largest_move_Å": 4.9, "lesser_sites_passed": 1}, {"top_eV": 3.08, "neighbours_at_the_top_Å": "O 1.67, O 1.68, O 1.90, O 1.97", "next_site_eV": 1.62, "neighbours_there_Å": "O 1.67, O 1.68, O 1.86, O 2.00", "guest_moves_Å": 1.8, "film's_largest_move_Å": 3.1}, {"top_eV": 2.58, "neighbours_at_the_top_Å": "O 1.66, O 1.67, O 1.90, O 2.13, O 2.79", "next_site_eV": 1.43, "neighbours_there_Å": "O 1.67, O 1.67, O 1.92, O 2.00", "guest_moves_Å": 2.9, "film's_largest_move_Å": 3.3, "lesser_sites_passed": 2}, {"top_eV": 2.56, "neighbours_at_the_top_Å": "O 1.66, O 1.66, O 2.01, O 2.01, O 2.72, O 2.74", "next_site_eV": 2.21, "neighbours_there_Å": "O 1.66, O 1.67, O 1.94, O 2.03, O 2.30", "guest_moves_Å": 1.6, "film's_largest_move_Å": 1.0}], "film's_bonds_changed_at_the_end": {"broken": {"W–O": 6}, "made": {"W–O": 2}}, "lasting_change_in_the_film_eV": 6.16}}}, "doubts": ["Some of these results are doubtful; see the notes after them."], "notes_on_the_results": {"doubts": ["The highest top in cell 1 is the highest point of a pull or a band, as no saddle converged, so it's rough, and more often too high than too low.", "In cell 1 the guest leaves the film damaged, so a lower way probably exists, which may be a collective one.", "In cell 2 the guest leaves the film damaged, so a lower way probably exists, which may be a collective one.", "The search in cell 2 was still finding lower chains or sites near its end."]}, "run_times": ["further relaxations at one charge, in r²SCAN at the searches' cutoff, in our DFT code, 2 runs (109 atoms): 2,942 to 6,056 s each on 16 vCPUs (AMD EPYC, AMD EPYC 9755).", "a stretch of the search for hops, in r²SCAN at the searches' cutoff, in our DFT code, 3 runs (109 atoms): 397 to 1,832 s each on one H100.", "searches for saddles and their ends with a learned potential, and not DFT, 4 runs (109 atoms): 796 to 1,256 s each on one shared H100.", "a stretch of the search for hops, in r²SCAN, in our DFT code, with no result as it stopped with an error: 1,270 s on one H100.", "a stretch of the search for hops, in r²SCAN at the searches' cutoff, in our DFT code, 2 runs (109 atoms): 5,961 to 7,646 s each on 16 vCPUs (AMD EPYC, Intel Xeon).", "bands that could complete a lower chain, in r²SCAN at the searches' cutoff, in our DFT code (109 atoms): 68 s on one H100.", "single points in r²SCAN, with the search for lower states, in our DFT code, 8 runs (108 to 109 atoms): 746 to 14,751 s each on 8 vCPUs (AMD EPYC, AMD EPYC 9755, Intel Xeon).", "single points in r²SCAN, then r²SCAN+rVV10, then PBEsol, with the search for lower states, in our DFT code, 5 runs (109 atoms): 222 to 576 s each on 8 vCPUs (AMD EPYC, AMD EPYC 9755, Intel Xeon).", "single points in HSE06, then DD-PBE0, with the search for lower states, in our DFT code, 5 runs (109 atoms): 22 to 31 s each on one H100.", "relaxations of the film with the guest taken out, in r²SCAN at the searches' cutoff, in our DFT code, 2 runs (108 atoms): 1,115 to 1,185 s each on 4 vCPUs (AMD EPYC 9755).", "single point with r²SCAN, then the RPA, in our DFT code, 2 runs (109 atoms): 90 to 91 s each on one H100."]}